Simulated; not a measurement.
{"material": "β-Al₀.₅Ga₁.₅O₃/β-Al₀.₅In₀.₂₅Ga₁.₂₅O₃ on β-Al₀.₅In₀.₂₅Ga₁.₂₅O₃(010)", "family": "junctions of β-Ga₂O₃'s alloys", "design": {"substrate": "beta-Al0.5In0.25Ga1.25O3", "face": "010", "first": "beta-Al0.5Ga1.5O3", "second": "beta-Al0.5In0.25Ga1.25O3"}, "junction": "β-Al₀.₅Ga₁.₅O₃/β-Al₀.₅In₀.₂₅Ga₁.₂₅O₃ on β-Al₀.₅In₀.₂₅Ga₁.₂₅O₃(010)", "structure": "β-gallia", "substrate": "β-Al₀.₅In₀.₂₅Ga₁.₂₅O₃", "face": "(010)", "method": {"program": "dft", "version": "0.2.0 for most permittivities and relaxations of superlattices", "settings": "PAW at 520 eV. Each layer is relaxed in r²SCAN as a strained bulk crystal. Its band edges are those of a dielectric-dependent hybrid, which is PBE0 with its share of exact exchange set once to the inverse of the layer's electronic permittivity in r²SCAN. r²SCAN adds the shifts from a finer k-mesh and from spin–orbit coupling. The potentials at the atoms of an r²SCAN superlattice line up the two layers, whose middles are held while the interfaces relax, and the barriers are the mean of its two interfaces'."}, "check_against_measurements": {"summary": "The barrier for electrons was compared with 10 measured junctions of β-(Al,Ga)₂O₃ on β-Ga₂O₃ (Bhuiyan et al., 2020, 2021 and 2023; Wakabayashi et al., 2018), each a valence offset from photoemission plus measured gaps, with up to 52% Al, which was rounded to eighths. Its mean error was 0.07 eV in a value and 0.12 eV in a change between two junctions, but nine of the ten come from one laboratory and are uncertain by 0.15 to 0.2 eV, and four are on (100), which isn't offered here since its calculated value depends by up to 0.2 eV on where the alloy's cell is cut. The barrier for holes, on which the type of alignment rests, failed its check, and the face's effect, alloys with In or more Al, other substrates and the gaps are unchecked.", "properties": {"barrier for electrons": {"bar": "met", "least_change_taken_as_resolved": "0.2 eV"}}, "failed": {"barrier for holes": "an error in a change of 0.133 eV, against a bar of 0.06 and 0.125 for predicting no change"}}, "warnings": "An alloy is one small ordered cell, the interfaces are undoped, and the atoms don't vibrate. Whether a layer could be grown, or would relax its strain, separate or take another structure, is untested.", "definitions": "The barrier for electrons is the second layer's conduction edge less the first's, and that for holes is the first's valence edge less the second's. Of the four methods, the last is the result, and the only one that the check against measurements speaks of. The substrate only sets the lattice in the plane. Strain is positive under tension, against a lattice that in an alloy is interpolated linearly between calculated ones.", "barriers_from_the_first_layer_into_the_second_eV": {"r²SCAN": {"electrons": -0.195, "holes": -0.008}, "HSE06": {"electrons": -0.212, "holes": -0.016}, "dielectric-dependent hybrid": {"electrons": -0.224, "holes": -0.032}, "that hybrid with spin–orbit coupling": {"electrons": -0.223, "holes": -0.031}}, "calculated_alignment": "between straddling and staggered, as one barrier is under 0.1 eV", "layers": [{"material": "β-Al₀.₅Ga₁.₅O₃", "is_an_ordered_model_of_an_alloy": true, "strains_along_the_cell_vectors_in_the_plane_percent": [0.92, 1.5], "principal_strains_in_the_plane_percent": [0.78, 1.85], "strain_along_the_growth_percent": -1.09, "mean_bonds_A": {"Al–O": 1.949, "Ga–O": 1.999, "Ga–O in tetrahedra": 1.851}, "electronic_permittivity_r2scan": 3.58, "share_of_exact_exchange": 0.28, "orbitals_of_the_edges_r2scan": {"valence": {"O 2p": 0.983, "Ga 4p": 0.006, "Ga 3d": 0.006}, "conduction": {"O 2s": 0.301, "O 2p": 0.047, "Al 3s": 0.075, "Ga 4s": 0.559, "Ga 4p": 0.017}}, "gap_eV": {"r²SCAN": 3.23, "HSE06": 4.356, "dielectric-dependent hybrid": 5.389, "that hybrid with spin–orbit coupling": 5.39}, "structure_before_relaxing_A": {"symbols": ["O", "O", "O", "O", "O", "O", "O", "O", "O", "O", "O", "O", "Al", "Al", "Ga", "Ga", "Ga", "Ga", "Ga", "Ga"], "cell": [[5.814, 0.0, 0.0], [-2.852713, 11.989287, 0.0], [0.0, 0.0, 2.983554]], "positions": [[0.168842, 1.978232, 0.0], [2.779763, 2.074147, 0.0], [0.079252, 5.946686, 0.0], [2.882035, 6.042601, 0.0], [0.181524, 9.91514, 0.0], [2.792444, 10.011055, 0.0], [4.308391, 0.047957, 1.491777], [1.607881, 3.920497, 1.491777], [4.218801, 4.016411, 1.491777], [-1.257514, 7.972876, 1.491777], [1.353406, 8.06879, 1.491777], [-1.347104, 11.94133, 1.491777], [3.018482, 4.076358, 0.0], [-0.057195, 7.912929, 0.0], [1.369162, 1.918286, 1.491777], [1.592125, 10.071001, 1.491777], [4.365386, 1.079036, 0.0], [-1.404099, 10.910251, 0.0], [0.022258, 4.915608, 1.491777], [2.939029, 7.073679, 1.491777]]}, "structure_after_relaxing_A": {"symbols": ["O", "O", "O", "O", "O", "O", "O", "O", "O", "O", "O", "O", "Al", "Al", "Ga", "Ga", "Ga", "Ga", "Ga", "Ga"], "cell": [[5.814, 0.0, 0.0], [-2.852713, 11.989287, 0.0], [0.0, 0.0, 2.974249]], "positions": [[0.169544, 1.988951, 0.0], [2.815337, 2.15593, 0.0], [0.074121, 5.999139, 0.0], [2.887165, 5.990148, 0.0], [0.14595, 9.833357, 0.0], [2.791743, 10.000336, 0.0], [4.301302, 0.028987, 1.487125], [1.635947, 3.956099, 1.487125], [4.177661, 4.080834, 1.487125], [-1.216375, 7.908453, 1.487125], [1.32534, 8.033188, 1.487125], [-1.340015, 11.9603, 1.487125], [3.004222, 4.121315, 0.0], [-0.042935, 7.867972, 0.0], [1.404536, 1.935291, 1.487125], [1.556751, 10.053996, 1.487125], [4.369768, 1.103045, 0.0], [-1.408482, 10.886242, 0.0], [0.010242, 4.922023, 1.487125], [2.951044, 7.067265, 1.487125]]}}, {"material": "β-Al₀.₅In₀.₂₅Ga₁.₂₅O₃", "is_an_ordered_model_of_an_alloy": true, "strains_along_the_cell_vectors_in_the_plane_percent": [0.0, 0.0], "principal_strains_in_the_plane_percent": [0.0, 0.0], "strain_along_the_growth_percent": -0.26, "mean_bonds_A": {"In–O": 2.133, "Ga–O": 1.997, "Al–O": 1.956, "Ga–O in tetrahedra": 1.845}, "electronic_permittivity_r2scan": 3.59, "share_of_exact_exchange": 0.278, "orbitals_of_the_edges_r2scan": {"valence": {"O 2p": 0.983, "Ga 3d": 0.01}, "conduction": {"O 2s": 0.294, "O 2p": 0.065, "In 5s": 0.135, "Ga 4s": 0.416, "Ga 4p": 0.007, "Al 3s": 0.076}}, "gap_eV": {"r²SCAN": 3.026, "HSE06": 4.128, "dielectric-dependent hybrid": 5.133, "that hybrid with spin–orbit coupling": 5.135}, "structure_before_relaxing_A": {"symbols": ["O", "O", "O", "O", "O", "O", "O", "O", "O", "O", "O", "O", "In", "Ga", "Al", "Al", "Ga", "Ga", "Ga", "Ga"], "cell": [[5.814, 0.0, 0.0], [-2.852713, 11.989287, 0.0], [0.0, 0.0, 3.054]], "positions": [[0.168842, 1.978232, 0.0], [2.779763, 2.074147, 0.0], [0.079252, 5.946686, 0.0], [2.882035, 6.042601, 0.0], [0.181524, 9.91514, 0.0], [2.792444, 10.011055, 0.0], [4.308391, 0.047957, 1.527], [1.607881, 3.920497, 1.527], [4.218801, 4.016411, 1.527], [-1.257514, 7.972876, 1.527], [1.353406, 8.06879, 1.527], [-1.347104, 11.94133, 1.527], [3.018482, 4.076358, 0.0], [-0.057195, 7.912929, 0.0], [1.369162, 1.918286, 1.527], [1.592125, 10.071001, 1.527], [4.365386, 1.079036, 0.0], [-1.404099, 10.910251, 0.0], [0.022258, 4.915608, 1.527], [2.939029, 7.073679, 1.527]]}, "structure_after_relaxing_A": {"symbols": ["O", "O", "O", "O", "O", "O", "O", "O", "O", "O", "O", "O", "In", "Ga", "Al", "Al", "Ga", "Ga", "Ga", "Ga"], "cell": [[5.814, 0.0, 0.0], [-2.852713, 11.989287, 0.0], [0.0, 0.0, 3.045912]], "positions": [[0.172324, 1.80546, 0.0], [2.689821, 1.903911, 0.0], [0.147799, 6.020946, 0.0], [2.925461, 6.211402, 0.0], [0.210551, 9.965958, 0.0], [2.737432, 10.048423, 0.0], [4.296041, -0.041287, 1.522956], [1.470456, 3.772472, 1.522956], [4.379164, 3.9762, 1.522956], [-1.200866, 8.04563, 1.522956], [1.384068, 8.200569, 1.522956], [-1.391651, 11.920697, 1.522956], [2.981441, 4.074478, 0.0], [-0.000497, 7.982445, 0.0], [1.304822, 1.783593, 1.522956], [1.573304, 10.115586, 1.522956], [4.331467, 0.992159, 0.0], [-1.431858, 10.891404, 0.0], [0.059233, 4.983225, 1.522956], [2.974358, 7.239599, 1.522956]]}}], "superlattice": {"thicknesses_A": {"β-Al₀.₅Ga₁.₅O₃": 10.4, "β-Al₀.₅In₀.₂₅Ga₁.₂₅O₃": 10.7}, "atoms_held": [2, 5, 9, 12, 16, 19, 22, 25, 29, 32, 36, 39, 44, 47, 50, 53, 58, 61, 64, 67, 71, 74, 78, 81, 85, 88, 93, 96, 100, 103, 107, 110, 113, 116, 121, 124, 127, 130, 135, 138], "structure_before_relaxing_A": {"symbols": ["O", "O", "O", "O", "O", "O", "O", "O", "O", "O", "O", "O", "O", "O", "O", "O", "O", "O", "O", "O", "O", "O", "O", "O", "O", "O", "O", "O", "O", "O", "O", "O", "O", "O", "O", "O", "O", "O", "O", "O", "O", "O", "Al", "Al", "Al", "Al", "Al", "Al", "Al", "Ga", "Ga", "Ga", "Ga", "Ga", "Ga", "Ga", "Ga", "Ga", "Ga", "Ga", "Ga", "Ga", "Ga", "Ga", "Ga", "Ga", "Ga", "Ga", "Ga", "Ga", "O", "O", "O", "O", "O", "O", "O", "O", "O", "O", "O", "O", "O", "O", "O", "O", "O", "O", "O", "O", "O", "O", "O", "O", "O", "O", "O", "O", "O", "O", "O", "O", "O", "O", "O", "O", "O", "O", "O", "O", "O", "O", "In", "In", "In", "Ga", "Ga", "Ga", "Ga", "Al", "Al", "Al", "Al", "Al", "Al", "Al", "Ga", "Ga", "Ga", "Ga", "Ga", "Ga", "Ga", "Ga", "Ga", "Ga", "Ga", "Ga", "Ga", "Ga"], "cell": [[5.814, 0.0, 0.0], [-2.852713, 11.989287, 0.0], [0.0, 0.0, 21.070564]], "positions": [[0.169544, 1.988951, -0.0], [0.169544, 1.988951, 2.974249], [0.169544, 1.988951, 5.948498], [0.169544, 1.988951, 8.922747], [2.815337, 2.15593, 2.974249], [2.815337, 2.15593, 5.948498], [2.815337, 2.15593, 8.922747], [0.074121, 5.999139, -0.0], [0.074121, 5.999139, 2.974249], [0.074121, 5.999139, 5.948498], [0.074121, 5.999139, 8.922747], [2.887165, 5.990148, 2.974249], [2.887165, 5.990148, 5.948498], [2.887165, 5.990148, 8.922747], [0.14595, 9.833357, -0.0], [0.14595, 9.833357, 2.974249], [0.14595, 9.833357, 5.948498], [0.14595, 9.833357, 8.922747], [2.791743, 10.000336, 2.974249], [2.791743, 10.000336, 5.948498], [2.791743, 10.000336, 8.922747], [4.301302, 0.028987, 1.487125], [4.301302, 0.028987, 4.461374], [4.301302, 0.028987, 7.435623], [1.635947, 3.956099, 1.487125], [1.635947, 3.956099, 4.461374], [1.635947, 3.956099, 7.435623], [1.635947, 3.956099, 10.409872], [4.177661, 4.080834, 1.487125], [4.177661, 4.080834, 4.461374], [4.177661, 4.080834, 7.435623], [-1.216375, 7.908453, 1.487125], [-1.216375, 7.908453, 4.461374], [-1.216375, 7.908453, 7.435623], [-1.216375, 7.908453, 10.409872], [1.32534, 8.033188, 1.487125], [1.32534, 8.033188, 4.461374], [1.32534, 8.033188, 7.435623], [-1.340015, 11.9603, 1.487125], [-1.340015, 11.9603, 4.461374], [-1.340015, 11.9603, 7.435623], [-1.340015, 11.9603, 10.409872], [3.004222, 4.121315, -0.0], [3.004222, 4.121315, 2.974249], [3.004222, 4.121315, 5.948498], [3.004222, 4.121315, 8.922747], [-0.042935, 7.867972, 2.974249], [-0.042935, 7.867972, 5.948498], [-0.042935, 7.867972, 8.922747], [1.404536, 1.935291, 1.487125], [1.404536, 1.935291, 4.461374], [1.404536, 1.935291, 7.435623], [1.556751, 10.053996, 1.487125], [1.556751, 10.053996, 4.461374], [1.556751, 10.053996, 7.435623], [1.556751, 10.053996, 10.409872], [4.369768, 1.103045, -0.0], [4.369768, 1.103045, 2.974249], [4.369768, 1.103045, 5.948498], [4.369768, 1.103045, 8.922747], [-1.408482, 10.886242, 2.974249], [-1.408482, 10.886242, 5.948498], [-1.408482, 10.886242, 8.922747], [0.010242, 4.922023, 1.487125], [0.010242, 4.922023, 4.461374], [0.010242, 4.922023, 7.435623], [2.951044, 7.067265, 1.487125], [2.951044, 7.067265, 4.461374], [2.951044, 7.067265, 7.435623], [2.951044, 7.067265, 10.409872], [0.172324, 1.80546, 11.932828], [0.172324, 1.80546, 14.97874], [0.172324, 1.80546, 18.024651], [2.689821, 1.903911, 11.932828], [2.689821, 1.903911, 14.97874], [2.689821, 1.903911, 18.024651], [2.689821, 1.903911, 0.0], [0.147799, 6.020946, 11.932828], [0.147799, 6.020946, 14.97874], [0.147799, 6.020946, 18.024651], [2.925461, 6.211402, 11.932828], [2.925461, 6.211402, 14.97874], [2.925461, 6.211402, 18.024651], [2.925461, 6.211402, 0.0], [0.210551, 9.965958, 11.932828], [0.210551, 9.965958, 14.97874], [0.210551, 9.965958, 18.024651], [2.737432, 10.048423, 11.932828], [2.737432, 10.048423, 14.97874], [2.737432, 10.048423, 18.024651], [2.737432, 10.048423, 0.0], [1.443328, 11.948, 10.409872], [1.443328, 11.948, 13.455783], [1.443328, 11.948, 16.501696], [1.443328, 11.948, 19.547607], [1.470456, 3.772472, 13.455783], [1.470456, 3.772472, 16.501696], [1.470456, 3.772472, 19.547607], [4.379164, 3.9762, 10.409872], [4.379164, 3.9762, 13.455783], [4.379164, 3.9762, 16.501696], [4.379164, 3.9762, 19.547607], [-1.200866, 8.04563, 13.455783], [-1.200866, 8.04563, 16.501696], [-1.200866, 8.04563, 19.547607], [1.384068, 8.200569, 10.409872], [1.384068, 8.200569, 13.455783], [1.384068, 8.200569, 16.501696], [1.384068, 8.200569, 19.547607], [-1.391651, 11.920697, 13.455783], [-1.391651, 11.920697, 16.501696], [-1.391651, 11.920697, 19.547607], [2.981441, 4.074478, 11.932828], [2.981441, 4.074478, 14.97874], [2.981441, 4.074478, 18.024651], [-0.000497, 7.982445, 11.932828], [-0.000497, 7.982445, 14.97874], [-0.000497, 7.982445, 18.024651], [-0.000497, 7.982445, 0.0], [1.304822, 1.783593, 10.409872], [1.304822, 1.783593, 13.455783], [1.304822, 1.783593, 16.501696], [1.304822, 1.783593, 19.547607], [1.573304, 10.115586, 13.455783], [1.573304, 10.115586, 16.501696], [1.573304, 10.115586, 19.547607], [4.331467, 0.992159, 11.932828], [4.331467, 0.992159, 14.97874], [4.331467, 0.992159, 18.024651], [-1.431858, 10.891404, 11.932828], [-1.431858, 10.891404, 14.97874], [-1.431858, 10.891404, 18.024651], [-1.431858, 10.891404, 0.0], [0.059233, 4.983225, 10.409872], [0.059233, 4.983225, 13.455783], [0.059233, 4.983225, 16.501696], [0.059233, 4.983225, 19.547607], [2.974358, 7.239599, 13.455783], [2.974358, 7.239599, 16.501696], [2.974358, 7.239599, 19.547607]]}, "structure_after_relaxing_A": {"symbols": ["O", "O", "O", "O", "O", "O", "O", "O", "O", "O", "O", "O", "O", "O", "O", "O", "O", "O", "O", "O", "O", "O", "O", "O", "O", "O", "O", "O", "O", "O", "O", "O", "O", "O", "O", "O", "O", "O", "O", "O", "O", "O", "Al", "Al", "Al", "Al", "Al", "Al", "Al", "Ga", "Ga", "Ga", "Ga", "Ga", "Ga", "Ga", "Ga", "Ga", "Ga", "Ga", "Ga", "Ga", "Ga", "Ga", "Ga", "Ga", "Ga", "Ga", "Ga", "Ga", "O", "O", "O", "O", "O", "O", "O", "O", "O", "O", "O", "O", "O", "O", "O", "O", "O", "O", "O", "O", "O", "O", "O", "O", "O", "O", "O", "O", "O", "O", "O", "O", "O", "O", "O", "O", "O", "O", "O", "O", "O", "O", "In", "In", "In", "Ga", "Ga", "Ga", "Ga", "Al", "Al", "Al", "Al", "Al", "Al", "Al", "Ga", "Ga", "Ga", "Ga", "Ga", "Ga", "Ga", "Ga", "Ga", "Ga", "Ga", "Ga", "Ga", "Ga"], "cell": [[5.814, 0.0, 0.0], [-2.852713, 11.989287, 0.0], [0.0, 0.0, 21.070564]], "positions": [[0.19027, 1.888824, -0.093378], [0.172971, 1.978866, 2.952491], [0.169544, 1.988951, 5.948498], [0.204722, 1.90221, 8.989779], [2.809407, 2.147165, 2.964992], [2.815337, 2.15593, 5.948498], [2.78968, 2.111336, 8.961386], [0.094194, 5.989627, -0.002101], [0.072269, 5.999788, 2.968185], [0.074121, 5.999139, 5.948498], [0.096213, 6.039228, 8.906051], [2.873636, 5.977894, 2.974506], [2.887165, 5.990148, 5.948498], [2.879137, 5.986093, 8.942178], [0.182259, 9.916891, -0.068287], [0.14925, 9.838841, 2.96878], [0.14595, 9.833357, 5.948498], [0.15337, 9.856791, 8.916214], [2.786233, 10.019958, 2.960104], [2.791743, 10.000336, 5.948498], [2.796623, 10.010673, 8.945261], [4.303308, 0.038161, 1.464892], [4.301302, 0.028987, 4.461374], [4.309417, 0.039334, 7.443053], [1.622768, 3.933072, 1.475488], [1.635947, 3.956099, 4.461374], [1.630635, 3.94673, 7.43017], [1.553344, 3.843272, 10.292653], [4.163197, 4.072879, 1.511176], [4.177661, 4.080834, 4.461374], [4.179979, 4.075301, 7.404615], [-1.2557, 7.933017, 1.53615], [-1.216375, 7.908453, 4.461374], [-1.220964, 7.91166, 7.425672], [-1.216669, 7.9692, 10.355097], [1.347191, 8.062421, 1.515499], [1.32534, 8.033188, 4.461374], [1.330537, 8.04298, 7.431639], [-1.346279, 11.936847, 1.463971], [-1.340015, 11.9603, 4.461374], [-1.336775, 11.949827, 7.438286], [-1.360321, 11.962104, 10.437991], [2.980786, 4.076462, 0.049423], [2.996591, 4.102879, 2.990897], [3.004222, 4.121315, 5.948498], [2.987442, 4.083669, 8.855582], [-0.039616, 7.882884, 2.987802], [-0.042935, 7.867972, 5.948498], [-0.027525, 7.91139, 8.892083], [1.384555, 1.896047, 1.440385], [1.404536, 1.935291, 4.461374], [1.392717, 1.906372, 7.459539], [1.580211, 10.080015, 1.446843], [1.556751, 10.053996, 4.461374], [1.563529, 10.073513, 7.44686], [1.581704, 10.08494, 10.457966], [4.355709, 1.070646, -0.058106], [4.367229, 1.096795, 2.963306], [4.369768, 1.103045, 5.948498], [4.367379, 1.098502, 8.947939], [-1.40396, 10.886082, 2.967622], [-1.408482, 10.886242, 5.948498], [-1.40388, 10.897077, 8.943654], [-0.002098, 4.911531, 1.488692], [0.010242, 4.922023, 4.461374], [0.00697, 4.930452, 7.437103], [2.936853, 7.043857, 1.481028], [2.951044, 7.067265, 4.461374], [2.949099, 7.063715, 7.440804], [2.959863, 7.136719, 10.38664], [0.189274, 1.866961, 11.94499], [0.172324, 1.80546, 14.97874], [0.173512, 1.853058, 18.02267], [2.706705, 1.93598, 11.937841], [2.689821, 1.903911, 14.97874], [2.700662, 1.922146, 18.019944], [2.784176, 2.10056, -0.063062], [0.103724, 5.961118, 11.912161], [0.147799, 6.020946, 14.97874], [0.100737, 5.965094, 18.057263], [2.909094, 6.204718, 11.960517], [2.925461, 6.211402, 14.97874], [2.898192, 6.188429, 17.995801], [2.874931, 5.996142, -0.043263], [0.18861, 9.932118, 11.971987], [0.210551, 9.965958, 14.97874], [0.203558, 9.950029, 18.033432], [2.774187, 10.029974, 12.009252], [2.737432, 10.048423, 14.97874], [2.736835, 10.062553, 18.009633], [2.766058, 10.030875, -0.102633], [1.446103, 12.003847, 10.429227], [1.445197, 11.949439, 13.454282], [1.443328, 11.948, 16.501696], [1.441641, 11.953696, 19.538733], [1.490133, 3.780295, 13.440406], [1.470456, 3.772472, 16.501696], [1.547031, 3.829396, 19.664421], [4.269466, 4.033561, 10.204733], [4.373608, 3.961127, 13.433025], [4.379164, 3.9762, 16.501696], [4.250219, 4.028226, 19.7549], [-1.197324, 8.025526, 13.451221], [-1.200866, 8.04563, 16.501696], [-1.245608, 7.982939, 19.55163], [1.344578, 8.088496, 10.375563], [1.37298, 8.18838, 13.458514], [1.384068, 8.200569, 16.501696], [1.376173, 8.15139, 19.536099], [-1.383364, 11.945916, 13.468199], [-1.391651, 11.920697, 16.501696], [-1.362198, 11.970891, 19.526833], [3.010133, 4.100603, 11.871391], [2.981441, 4.074478, 14.97874], [3.005226, 4.08173, 18.074327], [-0.032744, 7.926849, 11.905383], [-0.000497, 7.982445, 14.97874], [-0.016855, 7.940296, 18.043996], [-0.051044, 7.917787, 0.006649], [1.370332, 1.855711, 10.45473], [1.320175, 1.814535, 13.472927], [1.304822, 1.783593, 16.501696], [1.359218, 1.851278, 19.514953], [1.564137, 10.101621, 13.477713], [1.573304, 10.115586, 16.501696], [1.561336, 10.089008, 19.507358], [4.357001, 1.027966, 11.958709], [4.331467, 0.992159, 14.97874], [4.346434, 0.996646, 18.019012], [-1.417289, 10.913329, 11.955144], [-1.431858, 10.891404, 14.97874], [-1.427941, 10.895983, 18.026502], [-1.422824, 10.901065, -0.053986], [0.037495, 4.936925, 10.367298], [0.060961, 4.967514, 13.459781], [0.059233, 4.983225, 16.501696], [0.02668, 4.914512, 19.59066], [2.967795, 7.244614, 13.463976], [2.974358, 7.239599, 16.501696], [2.94103, 7.131848, 19.566538]]}}, "run_times": ["r²SCAN relaxation of a strained layer in the DFT code, 2 runs (20 atoms): 25 to 45 s each on 16 vCPUs (AMD EPYC, Intel Xeon).", "r²SCAN bands and permittivity of a strained layer in the DFT code, 2 runs (20 atoms): 56 to 126 s each on 16 vCPUs (AMD EPYC).", "r²SCAN, HSE06, dielectric-dependent hybrid and spin–orbit levels of a strained layer in the DFT code, 2 runs (20 atoms): 74 to 173 s each on 16 vCPUs (AMD EPYC, Intel Xeon).", "r²SCAN relaxation of the superlattice (140 atoms): 175 s on 16 vCPUs (AMD EPYC)."]}